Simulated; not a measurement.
{"formula": "CoGa2O4", "space_group": "Imma", "property": "the electronic and static permittivities, Born charges and optical vibrations at Γ", "method": {"name": "the dielectric response, starting from the crystal as relaxed in HSE06+D3", "program": "our DFT code", "run_in": "HSE06+D3", "as_run": ["Our DFT code calculated the response to a field and the vibrations at Γ by perturbation theory in HSE06+D3, for the relaxed crystal, in its magnetic order. The force constants come from a coarser k-mesh than usual, on which soft polar vibrations come out too soft."], "by_quantity": ["birefringence: HSE06+D3, of the electrons alone, at long wavelengths; in size", "refractive index: HSE06+D3, of the electrons alone, at long wavelengths"], "in_general": "Perturbation theory gives the electronic permittivity and, except in most magnets, the Born charges. Where it can't take the ground state's functional, another stands in. Harmonic vibrations give the ions' part. Against measurements, r²SCAN's electronic permittivity was typically 5% off (HSE06's 2%), at worst 31% high or 66% low, and the top frequency 3%. Across 120 crystals, r²SCAN's static permittivity was typically 4% off below 20, and 21% above. Our DFT code gives the electrons' response and force constants. A repeat uses VASP. Our own scripts take slopes where runs give only forces or Berry phases, impose symmetry and sum rules, find the modes, and apply Gonze and Lee's formulas.", "caveats": ["The real crystal is a cubic spinel with somewhat over half its Co on octahedral sites, mixed with Ga, and the rest on tetrahedral ones. This is an ordered model with all of it on octahedral sites, in Imma, whose a and b axes lie at 45° to the cube's."]}, "notes": ["Our DFT code calculated the response to a field and the vibrations at Γ by perturbation theory in HSE06+D3, for the relaxed crystal, in its magnetic order. The force constants come from a coarser k-mesh than usual, on which soft polar vibrations come out too soft."], "structure": {"cell": {"a": 5.752, "b": 5.893, "c": 8.303}, "sites": [["Co", "4c", 0.25, 0.25, 0.25], ["Ga", "4a", 0, 0, 0], ["Ga", "4e", 0, 0.25, 0.6343], ["O", "8h", 0, 0.0046, 0.2352], ["O", "8i", 0.2351, 0.25, 0.9981]], "relaxed_in": "HSE06+D3", "starting_structure": "a calculated one from the Alexandria database"}, "values": {"electronic_permittivity": 3.87, "static_permittivity": 10.1, "refractive_index": 1.969, "birefringence": 0.019, "lowest_optical_vibration_at_Γ_in_cm⁻¹": 142, "highest_vibration_at_Γ_without_the_longitudinal_shift_in_cm⁻¹": 744, "highest_vibration_at_Γ_with_the_longitudinal_shift_in_cm⁻¹": 744}, "notes_on_the_results": {"notes": ["Electronic permittivity ε∞, with the ions held: 3.85 along a, 3.93 along b and 3.85 along c, with a mean of 3.87. Well below the gap and above the vibrations, the mean gives a refractive index of 1.969, and the birefringence is 0.019.", "Born charges in e, as means over directions: Co +2.06 (principal values +1.84, +2.14 and +2.19), Ga1 +3.26, Ga2 +3.05, O1 −2.06 (principal values −2.48, −1.91 and −1.79), O2 −2.13 (principal values −2.62, −1.95 and −1.81).", "Static permittivity, with the ions free and the cell held: 10.9 along a, 10.1 along b and 9.20 along c, with a mean of 10.1. Of the 6.18 that the ions add to the mean, 1.44 comes from the vibration at 386 cm⁻¹ (kinetic energy 65% O and 31% Co), 1.28 from that at 398 cm⁻¹ (63% O and 36% Ga) and 1.22 from that at 409 cm⁻¹ (71% O, 15% Co and 13% Ga). The lowest vibration that adds 0.1 or more is at 155 cm⁻¹ (67% Ga and 25% Co), and adds 0.11. The polar vibrations' mean frequency, weighted by what each adds and taken over inverse squares, is 340 cm⁻¹. That leaves out those under 155 cm⁻¹, which together add only 0.07.", "Optical vibrations at Γ, without the longitudinal shift, run from 142 to 744 cm⁻¹, and number 39. The lowest one's kinetic energy is 71% Co and 22% Ga, and the highest one's 100% O. With the field that a long polar wave brings, the polar vibrations reach 740 cm⁻¹ at most, so the highest frequency is still the 744 of one that isn't polar."]}, "run_times": {"this_calculation": ["Our DFT code, HSE06+D3 DFPT Γ-point phonons with their ground state (28 atoms, 18 k-points, spin-polarised): 86 min on 32 vCPUs (Intel Xeon).", "Our DFT code, HSE06 single point (28 atoms, 36 k-points, spin-polarised): 4.6 min on 16 vCPUs (AMD EPYC).", "Our DFT code, HSE06 DFPT permittivity and Born charges with their ground state (28 atoms, 36 k-points, spin-polarised): 27 min on 32 vCPUs (AMD EPYC).", "Together these used 62 vCPU-hours."]}}